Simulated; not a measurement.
{"formula": "La3FeGa5", "space_group": "P-62m", "property": "relaxed structure and formation energy", "method": {"name": "r²SCAN", "program": "dft", "known_error": "On magnetic metals in our tests, it missed measured formation enthalpies by 0.08 eV per atom and volumes by 2% on average. Its competing phases and elements may have used any of our builds. Put on one zero, their energies agreed within 0.13 meV per atom in nine of ten, but about one magnetic run in fifty ended in another state."}, "notes": ["A learned potential took the relaxation's first steps, and DFT finished it. No distortion of lower symmetry was looked for, except any that an order of spins or orbitals brings, so the crystal may be unstable against one.", "The hull is built from a list of measured and predicted phases of these elements, in the same method. Most of those were relaxed by a learned potential and then loosely by DFT, which in a few left the potential's cell as it was.", "In our tests the cohesive energies of 22 transition metals missed by 0.4 eV per atom on average, and a compound carries its elements' errors in proportion.", "The states at the Fermi level are averaged over about 0.1 eV.", "A label such as Ga1 counts that element's sites, in the structure's order.", "The formation energy is relative to double hcp La, ferromagnetic bcc Fe and α-Ga.", "Our list of phases has no other structure of this formula, so none was compared.", "r²SCAN puts the magnetic metals Cr, Fe and Co too low in energy beside many of their compounds, so one that has been made can seem unstable, most of all where that element is among its competing phases. In our tests, the formation energies of CoSb, Co₂P, Zr₂Co, HfCo₂, FeGe, FeSi and Cr₃Si lay about 0.1 to 0.2 eV per atom above measured ones, but those of Pt's alloys with Cr or Fe (CrPt₃, FePt, FePt₃ and Fe₃Pt) lay about as far below.", "r²SCAN can give a metal moments that are too large, or that the real one lacks, and can choose the wrong order."], "caution": "Some of these results are doubtful; see the notes after them.", "values": {"formation_energy_eV_per_atom": -0.517, "energy_above_hull_meV_per_atom": 183, "cohesive_energy_eV_per_atom": 3.92, "band_gap_eV": 0.0, "states_at_fermi_level_per_eV_per_atom": 0.48, "unenhanced_sommerfeld_coefficient_mJ_per_K2_per_mol_of_atoms": 1.14, "density_g_per_cm3": 6.73, "volume_Å3_per_atom": 22.51, "magnetic_order": "antiferromagnetic", "kind_of_order_is_decided_in_this_method": true, "net_moment_μB_per_formula_unit": 0.0, "dimensions_of_bonding": 3, "is_polar": false, "nearest_neighbours_Å": {"Fe–Ga": 2.77, "Ga–Ga": 2.87, "La–Fe": 2.97}, "neighbours": {"La": "1 Fe at 2.97 Å, 10 Ga (4 at 3.12, 4 at 3.39 and 2 at 3.43 Å) and 4 La at 3.83 Å", "Fe": "6 Ga at 2.77 Å and 3 La at 2.97 Å", "Ga1": "3 Ga at 2.87 Å and 6 La at 3.12 Å", "Ga2": "2 Fe at 2.77 Å, 4 Ga (2 at 2.87 and 2 at 2.93 Å) and 6 La (4 at 3.39 and 2 at 3.43 Å)"}, "lowest_mixture_of_other_formulas": [{"formula": "La2Ga3", "space_group": "Cmcm", "share_of_atoms": 0.556, "formation_energy_eV_per_atom": -0.768, "structure_is_from": "Alexandria"}, {"formula": "LaGa2", "space_group": "P6/mmm", "share_of_atoms": 0.333, "formation_energy_eV_per_atom": -0.819, "structure_is_from": "the Materials Project"}, {"formula": "Fe", "share_of_atoms": 0.111}], "energy_above_that_mixture_meV_per_atom": 183}, "structure": {"cell": {"a": 7.293, "c": 4.397}, "sites": [["La", "3f", 0.4069, 0, 0], ["Fe", "1a", 0, 0, 0], ["Ga", "2d", "1/3", "2/3", 0.5], ["Ga", "3g", 0.768, 0, 0.5]], "relaxed_in": "r²SCAN", "before_relaxation": {"source": "a guess, made by putting other elements into a known structure and scaling its cell", "space_group": "P-62m", "cell": {"a": 7.232, "c": 4.409}, "sites": [["La", "3f", 0.4035, 0, 0], ["Fe", "1a", 0, 0, 0], ["Ga", "2d", "1/3", "2/3", 0.5], ["Ga", "3g", 0.767, 0, 0.5]]}}, "notes_on_the_results": {"notes": ["In its magnetic order, a distortion strains the crystal by up to 0.3% and shifts atoms by up to 0.05 Å, which is averaged out in the structure that is given."]}, "run_times": {"relaxation_and_ground_state": ["The learned potential PET-OMat, first guess at the structure, which DFT may not use (9 atoms): 12 s on 4 vCPUs (AMD EPYC).", "r²SCAN single point, 5 runs (spin-polarised): from 33 s (9 atoms, 80 k-points) to 1.8 min (9 atoms, 539 k-points) on 4 vCPUs (AMD EPYC), summing to 4.8 min.", "r²SCAN relaxation (9 atoms, 243 k-points, spin-polarised, 7 steps): 2.0 min on 16 vCPUs (AMD EPYC).", "r²SCAN single point (9 atoms, 200 k-points, light settings): 12 s on 4 vCPUs (AMD EPYC).", "r²SCAN single point, 5 runs (18 atoms, spin-polarised): from 25 s (144 k-points, light settings) to 42 s (240 k-points) on 16 vCPUs (AMD EPYC), summing to 2.7 min.", "r²SCAN relaxation, 2 runs (18 atoms, 5×5×5 k-mesh, spin-polarised, 6 steps): 54 to 97 s each on 16 vCPUs (AMD EPYC).", "r²SCAN single point with band energies (18 atoms, 240 k-points, bands at 102 k-points, spin-polarised): 1.9 min on 16 vCPUs (AMD EPYC).", "Together these used 2.8 vCPU-hours."]}}